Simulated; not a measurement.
{"formula": "Ba2NpS6", "space_group": "P4_2/nmc", "property": "electric field gradients and quadrupole couplings", "method": {"name": "r²SCAN+rVV10", "program": "dft", "known_error": "In our tests on 74 crystals, none a known magnet or with a U, 83 quadrupole couplings lay typically 10% from the measured ones, but small ones can be far off, and in four salts with nearly degenerate d orbitals Fe's Mössbauer splittings were mostly 1.6 to 3 times too large."}, "notes": ["The gradients are for atoms at rest. Vzz is the tensor's principal value of largest size. A coupling is the size of eQVzz/h, for the isotope's tabulated quadrupole moment Q (Stone, IAEA, INDC(NDS)-0833, 2021). A site's number counts its element's sites in the structure's order.", "Spin–orbit coupling is left out, which can move the gradients at and beside Np. In our tests it moved some heavy elements' by next to nothing, and Bi's in Bi₂Se₃ by over half.", "The gradients are those of the magnetic state, whose order, uneven filling of the orbitals or slight distortion can give a site a gradient or an asymmetry that the structure's symmetry forbids. Where it makes a site's atoms differ, the largest is given. An NQR line leaves out the hyperfine field of that order, which would split it.", "The remaining notes are on the crystal's structure and ground state.", "A partly filled 5f shell has several states in r²SCAN, and a calculation can end in one that is up to 0.1 eV per atom above the lowest, with another gap and another ranking of the magnetic orders.", "The ground state's moments on neptunium are the spins alone, without the orbital moments that spin–orbit coupling brings. The real moments on neptunium, and their order, may be quite different, or they may vanish.", "r²SCAN puts the filled 5f levels of neptunium too high and the empty ones too low, so the real gap may be much wider than r²SCAN's.", "r²SCAN+rVV10 can choose the wrong magnetic order, or give one to a crystal that really has none."], "caution": "Some of these results are doubtful; see the notes after them.", "structure": {"origin_choice": 2, "cell": {"a": 5.427, "c": 15.737}, "sites": [["Ba", "4c", 0.75, 0.25, 0.116], ["Np", "2a", 0.75, 0.25, 0.75], ["S", "4d", 0.25, 0.25, 0.2275], ["S", "8g", 0.25, 0.559, 0.4163]], "relaxed_in": "r²SCAN+rVV10", "starting_structure": "a guess, made by putting other elements into another crystal's structure, and relaxing or resizing it with learned potentials"}, "values": {"sites": {"Ba": {"Vzz_1e21_V_per_m2": 6.6, "asymmetry": 0.37, "isotope": "137Ba", "quadrupole_coupling_size_MHz": 37.7, "highest_NQR_line_MHz": 19.3}, "Np": {"Vzz_1e21_V_per_m2": null}, "S1": {"Vzz_1e21_V_per_m2": -2.41, "asymmetry": 0.86, "Vzz_axis": "along c", "isotope": "33S", "quadrupole_coupling_size_MHz": 4.04, "highest_NQR_line_MHz": 2.26}, "S2": {"Vzz_1e21_V_per_m2": 25.4, "asymmetry": 0.22, "Vzz_axis": "towards a neighbouring S", "isotope": "33S", "quadrupole_coupling_size_MHz": 42.6, "highest_NQR_line_MHz": 21.5}}}, "ground_state": {"method": "r²SCAN+rVV10", "program": "dft", "energy_above_hull_meV_per_atom": 0, "magnetic_order": "ferromagnetic", "kind_of_order_is_decided_in_this_method": false}, "notes_on_the_results": {"notes": ["In 10²¹ V/m², Vzz comes out as +4.97 (asymmetry 0.05) at Np. That isn't given as a value, since the f shell may be partly filled, and this calculation can't be relied on for which of its orbitals are filled.", "By Löwdin's projections, S1's p orbital along the axis of Vzz holds 1.61 electrons, and the two across it 1.52 each on average; S2's p orbital along the axis of Vzz holds 1.05 electrons, and the two across it 1.67 each on average. These counts move charge from anions to cations, so they compare only between sites with like neighbours, and to about 0.03 electron. In our tests such counts followed large changes of a gradient, but not always those of about 10%.", "Where the asymmetry is near 1, Vzz's sign and axis say little.", "The remaining notes are on the crystal's structure and ground state.", "The magnetic order is undecided, since the lowest states are too close to rank with confidence."]}, "run_times": {"this_property": ["r²SCAN+rVV10 single point with electric field gradients (18 atoms, 100 k-points, spin-polarised): 73 s on 16 vCPUs (Intel Xeon).", "r²SCAN+rVV10 single point (18 atoms, 100 k-points, spin-polarised): 94 s on 16 vCPUs (Intel Xeon).", "Together these used 45 vCPU-minutes."]}}